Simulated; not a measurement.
{"formula": "TaI2Cl2", "space_group": "Immm", "property": "point defect", "of": {"defect": "Cl vacancy"}, "method": {"name": "HSE06 supercell at one k-point, with the atoms held where r²SCAN+rVV10 left them after a search in PBEsol, and corrected for its size", "program": "VASP 6.6.1, with our DFT code for the band gap and the permittivities, and pydefect 0.10.1 for the correction", "known_error": "Seven anion vacancies' levels were 0.5 eV from measured ones on average."}, "notes": ["Charges from +3 to −1 were calculated, in a supercell of 50 atoms whose images lie 11.1 Å apart. There, at one mean-value k-point, away from Γ, VASP relaxed seven defect structures with PBEsol, and then, with r²SCAN+rVV10, the best at each charge that the defect held. A relaxation stops, often at its first step in the second functional, once it is predicted to gain under 4 meV more in the first or 8 meV in the second, and that gain is counted. One that runs out of steps may have up to 50 meV left. The size correction (after Kumagai and Oba) uses a static permittivity of 5.5 to 11.0 by axis.", "The remaining notes are on the crystal's structure and ground state.", "The gap of a halide in r²SCAN+rVV10 is typically 25 to 35% too narrow, by our tests."], "caution": "Some of these results are doubtful; see the notes after them.", "values": {"stable_charges": null, "transition_levels": null}, "structure": {"cell": {"a": 7.503, "b": 8.182, "c": 9.816}, "sites": [["Ta", "4e", 0.208, 0, 0], ["I", "4i", 0, 0, 0.231], ["I", "4j", 0.5, 0, 0.1936], ["Cl", "8n", 0.23, 0.2826, 0]], "relaxed_in": "r²SCAN+rVV10", "starting_structure": "a calculated one from the Materials Project"}, "ground_state": {"method": "r²SCAN+rVV10", "program": "our DFT code", "energy_above_hull_meV_per_atom": 0, "magnetic_order": "none"}, "notes_on_the_results": {"notes": ["VASP then ran HSE06 on three of the defect's structures and on the perfect cell, with the atoms held. Those are the states that were stable in r²SCAN or might become so, and the hybrid hasn't tested any other charge. The valence-band top is the perfect cell's highest level, moved by r²SCAN's step from its k-point to the true top, and the gap of 2.0 eV is HSE06's by our DFT code. These values leave out spin–orbit coupling, which narrows the ground state's gap by 0.06 eV.", "Its levels in HSE06 aren't settled, since not every run finished soundly.", "Counting from the valence-band top, the study from r²SCAN+rVV10's energies, in the same gap, has (+1/0) at 1.37 eV.", "These further numbers aren't settled. By HSE06's own states, at +1 and 0, (+1/0) lies 0.61 eV below the conduction-band bottom."]}, "run_times": {"this_property": ["Our DFT code, r²SCAN single point, 2 runs (10 atoms): 8 s (3×3×3 k-mesh) and 13 s (5×5×5 k-mesh) on 4 vCPUs (AMD EPYC).", "Our DFT code, r²SCAN single point with band energies, 2 runs (10 atoms, 3×3×3 k-mesh): 11 s (bands at 24 k-points) and 18 s (bands at 55 k-points) on 4 vCPUs (AMD EPYC).", "Our DFT code, HSE06 single point with band energies (10 atoms, 4×4×4 k-mesh, bands at 2 k-points): 2.2 min on 16 vCPUs (Intel Xeon).", "Our DFT code, r²SCAN single point with band energies (10 atoms, 4×4×4 k-mesh, bands at 4 k-points): 17 s on 4 vCPUs (Intel Xeon).", "Our DFT code, r²SCAN DFPT Γ-point phonons, permittivity and Born charges with their ground state (10 atoms, 96 k-points, further k-points of its own for the field's response): 70 s on 16 vCPUs (Intel Xeon).", "pydefect, finite-size charge corrections, 8 runs: 2 to 3 s each on 4 vCPUs (AMD EPYC), summing to 20 s.", "Its runs, timed or not, include those on the perfect crystal, and the semilocal search for the defect's structures."]}}